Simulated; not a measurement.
{"formula": "YNiBi", "space_group": "F-43m", "property": "Seebeck coefficient against doping and temperature", "of": {"carriers": "electrons"}, "method": {"name": "Boltzmann equation at a constant relaxation time, on HSE06's bands with spin–orbit coupling, as our own script fitted them to its levels and r²SCAN's", "program": "The DFT code and BoltzTraP2 26.3.1", "known_error": "In our tests on 16 doped crystals with gaps under 1 eV in r²SCAN, it missed 66 measured coefficients by 20 μV/K in the median, and nine in ten by under 70."}, "notes": ["BoltzTraP2 interpolated the bands from 194 k-points that symmetry leaves distinct, and misses further points near the edges by about 1 meV.", "Each mass is that of one parabolic band with as many electrons and the same conductivity or Seebeck coefficient. Those are of the electrons alone, and count the undoped crystal's own among them.", "While one sign of carrier conducts, the coefficient depends on how the relaxation time changes with energy, and not on its length. The second set of values has scattering in proportion to the density of states, which in doped crystals missed measurements by more, nearly always falling short, and sometimes had the wrong sign.", "The highest power factor is sought among the dopings of 10¹⁷ to 10²¹ per cm³ that give the coefficient the carriers' own sign, and leave the Fermi level within 0.5 eV of the gap.", "Doping only moves the Fermi level in the static crystal's bands, which is crude at 10²¹ per cm³. Phonon drag and polarons are left out, and whether the crystal can be so doped or so heated isn't calculated.", "The remaining notes are on the crystal's structure and ground state.", "The ground state's two gaps alone don't show whether spin–orbit coupling has inverted the bands.", "Without spin–orbit coupling, the gap in r²SCAN of a compound of Pb, Bi or Po can be far wider than the real one, as it is in PbTe and Bi₂Te₃."], "caution": "Some of these results are doubtful; see the notes after them.", "values": {"net_doping_per_cm3": [1e+18, 1e+19, 1e+20, 1e+21], "seebeck_coefficient_microvolt_per_K": {"300 K": [-129, -368, -193, -47], "600 K": [-9, -99, -246, -90], "900 K": [-20, -46, -206, -123]}, "seebeck_coefficient_with_scattering_by_density_of_states_microvolt_per_K": {"300 K": [250, -232, -169, -34], "600 K": [164, 144, -144, -68], "900 K": [121, 116, 1, -94]}, "conductivity_over_relaxation_time_1e18_per_ohm_m_s": {"300 K": [0.14, 0.5, 5.1, 55], "600 K": [1.7, 1.7, 5.5, 55], "900 K": [4.9, 4.9, 7.2, 55]}, "undoped_seebeck_coefficient_microvolt_per_K": {"300 K": 52, "600 K": 1, "900 K": -17}, "undoped_seebeck_coefficient_with_scattering_by_density_of_states_microvolt_per_K": {"300 K": 284, "600 K": 165, "900 K": 121}, "undoped_conductivity_over_relaxation_time_1e18_per_ohm_m_s": {"300 K": 0.14, "600 K": 1.7, "900 K": 5.0}, "undoped_carriers_of_each_sign_per_cm3": {"300 K": 1e+18, "600 K": 1.3e+19, "900 K": 3.8e+19}, "fermi_level_above_the_conduction_band_bottom_eV": {"300 K": [-0.1, -0.06, 0.02, 0.2], "600 K": [-0.14, -0.12, -0.03, 0.19], "900 K": [-0.17, -0.16, -0.08, 0.18]}, "conductivity_mass_in_electron_masses": {"300 K": [0.58, 0.58, 0.55, 0.51], "600 K": [0.54, 0.54, 0.53, 0.51], "900 K": [0.52, 0.52, 0.52, 0.51]}, "seebeck_mass_in_electron_masses": {"300 K": [2.1, 2.0, 1.9, 1.6], "600 K": [1.8, 1.8, 1.8, 1.6], "900 K": [1.7, 1.7, 1.7, 1.6]}, "highest_power_factor_over_relaxation_time_1e10_W_per_m_K2_s": {"300 K": 20, "600 K": 50, "900 K": 84}, "doping_at_that_power_factor_per_cm3": {"300 K": 2e+20, "600 K": 4e+20, "900 K": 8e+20}, "seebeck_coefficient_at_that_power_factor_microvolt_per_K": {"300 K": -142, "600 K": -143, "900 K": -139}, "gap_of_these_bands_eV": 0.17}, "structure": {"cell": {"a": 6.449}, "sites": [["Y", "4a", 0, 0, 0], ["Ni", "4c", 0.25, 0.25, 0.25], ["Bi", "4b", 0.5, 0.5, 0.5]], "relaxed_in": "r²SCAN", "starting_structure": "a calculated one from the Materials Project"}, "ground_state": {"method": "r²SCAN", "program": "dft", "energy_above_hull_meV_per_atom": 0, "magnetic_order": "none"}, "notes_on_the_results": {"notes": ["The bands are r²SCAN's, corrected by a fit to HSE06's own levels at 58 k-points. Near the edges the fit misses a point that is left out of it by about 2 meV, on average.", "The bands have a gap of 0.17 eV, against a gap of 0.22 eV in r²SCAN with spin–orbit coupling.", "Within 0.3 eV of their bottom, the conduction bands have minima at X (3 valleys). Valleys with a barrier of under 15 meV between them count as one.", "The undoped crystal's own electrons and holes change the coefficient by 10 μV/K or more up to 10¹⁹ per cm³ at 300 K, up to 10²⁰ at 600 K and up to 10²⁰ at 900 K, and the second set's often at heavier doping and lower temperature too. Those values hang on the gap, and on giving electrons and holes the same relaxation time.", "The undoped values hang on the gap, and the coefficient above all on the assumption that electrons and holes have the same relaxation time. At 900 K the two sets disagree even in its sign, so the bands alone don't settle it."]}, "run_times": {"this_property": ["r²SCAN+SOC single point with band energies, 6 runs (3 atoms, 7×7×7 k-mesh): from 10 s (bands at 10 k-points) to 29 s (bands at 83 k-points) on 4 vCPUs (Intel Xeon), summing to 1.8 min.", "Gaussian-process model of a hybrid's correction to the bands, 3 runs: 1 to 3 s each on 4 vCPUs (AMD EPYC), summing to 6 s.", "HSE06+SOC single point with band energies, 2 runs (3 atoms, 5×5×5 k-mesh, light settings): 2.3 min (bands at 20 k-points) and 6.8 min (bands at 28 k-points) on 16 vCPUs (Intel Xeon).", "BoltzTraP2, band interpolation and Boltzmann transport (3 atoms, 10 bands, 194 irreducible k-points): 26 s on 4 vCPUs (AMD EPYC).", "BoltzTraP2, band interpolation and search for valleys (3 atoms, 10 bands, 194 irreducible k-points): 19 s on 4 vCPUs (AMD EPYC).", "Together these used 2.6 vCPU-hours."]}}